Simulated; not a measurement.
{"material": "amorphous Si₀.₉Be₀.₁O₁.₁₆N₀.₅ on GaN", "family": "amorphous insulators on GaN and silicon carbide", "design": {"channel": "GaN", "host": "Si", "guest": "Be", "share": 0.1, "nitrogen": 0.3}, "what": "one cell of amorphous Si₀.₉Be₀.₁O₁.₁₆N₀.₅", "formula": "Be5N24O55Si43", "method": "Quenched from the melt with the learned potential PET-MAD, which also gave the vibrations, and relaxed with its cell in r²SCAN (our DFT code). The gap with vibrations is from one snapshot, so its difference from the gap at rest is noisy. A gap is at Γ. It passes over one filled level for every 20 anions, and up to as many empty ones that are spread over fewer than ten atoms. The optical permittivity is from r²SCAN in VASP.", "check_against_measurements": {"summary": "Barriers for holes were compared with 18 photoemission values from three groups, mostly of simple oxides on GaN. A change of insulator within one group's values was 0.63 eV off, against 1.03 eV for predicting no change, but among the metal oxides alone it was hardly better than predicting no change. Barriers for electrons failed the same check (1.6 eV off, no better than no change), and oxynitrides, the interface's own dipole and the other properties are unchecked.", "properties": {"barrier for holes": {"bar": "missed, with an error in a change of 0.63 eV, where 0.5 was allowed and predicting no change gives 1.03", "least_change_taken_as_resolved": "0.65 eV"}}, "failed": {"barrier for electrons": "an error in a change of 1.63 eV, against a bar of 0.50 and 1.60 for predicting no change"}}, "known_limit": "Against 12 measured cases on GaN and SiC, ten of this method's conduction edges were within about 0.8 eV, as often high as low. MgO's was about 3 eV too low, and that of an oxide of Al and Ti 1.5 eV too high. So a change in the barrier for electrons between insulators was no better than predicting none.", "caveats": ["By our own rule, a cell is partly crystallised if its cations' strongest Bragg peak is over half a perfect crystal's. Glassy ones have 0.15 to 0.4 of it, and some lie between.", "The hybrid's gaps of these glasses can miss those of real films by about 2 eV either way. Silica's is 9.9 eV against a measured 8.9 (Afanas'ev and Stesmans, 2000), and MgO's barriers on GaN are 2.3 eV for holes and 0.1 for electrons, against a measured 1.2 and 2.8 (Supardan and colleagues, 2019)."], "quench_ps": 14.1, "partly_crystallised": false, "density_g_cm3": 2.48, "optical_permittivity_zz": 2.596, "gap_ev": {"r2scan": 4.535, "hse06": 5.502, "dielectric_dependent_pbe0": 7.516, "dielectric_dependent_pbe0_with_vibrations": 7.472}, "cations": {"Be": {"anions_around": 3.0, "median_bond_angstrom": 1.607}, "Si": {"anions_around": 4.0, "median_bond_angstrom": 1.654}}, "largest_force_left_ev_angstrom": 0.049, "structure_from_learned_potential": {"lattice_angstrom": [[11.843, 0.0, 0.0], [0.0, 11.843, 0.0], [0.0, 0.0, 11.843]], "sites_fractional": [["O", 0.9832, 0.125, 0.6289], ["Si", 0.2444, 0.6216, 0.176], ["O", 0.7167, 0.2935, 0.121], ["Si", 0.61, 0.7507, 0.076], ["O", 0.0796, 0.2666, 0.1348], ["O", 0.8094, 0.1296, 0.4928], ["O", 0.8748, 0.768, 0.7396], ["O", 0.504, 0.9531, 0.6763], ["Si", 0.6157, 0.5075, 0.6498], ["Si", 0.552, 0.6655, 0.8483], ["O", 0.7482, 0.4705, 0.6582], ["O", 0.4914, 0.8119, 0.1059], ["N", 0.5797, 0.5395, 0.787], ["N", 0.4739, 0.364, 0.1434], ["Si", 0.5392, 0.9116, 0.7991], ["O", 0.4312, 0.8925, 0.299], ["Si", 0.8007, 0.4264, 0.2883], ["N", 0.7969, 0.1604, 0.9271], ["Si", 0.8449, 0.1789, 0.3719], ["Si", 0.5835, 0.2728, 0.67], ["Si", 0.6204, 0.3886, 0.1192], ["Si", 0.0808, 0.0889, 0.3752], ["Si", 0.1506, 0.6708, 0.9426], ["Si", 0.8344, 0.868, 0.0157], ["Si", 0.4297, 0.264, 0.2558], ["Si", 0.2353, 0.2951, 0.4252], ["O", 0.5714, 0.6571, 0.9818], ["Si", 0.9665, 0.87, 0.3646], ["Si", 0.4247, 0.8955, 0.4329], ["Si", 0.2119, 0.244, 0.112], ["O", 0.8341, 0.8835, 0.3205], ["N", 0.1447, 0.3515, 0.3234], ["O", 0.0332, 0.6799, 0.8756], ["N", 0.0215, 0.975, 0.4325], ["Si", 0.7681, 0.2576, 0.8228], ["O", 0.4522, 0.0467, 0.1102], ["O", 0.9255, 0.3929, 0.2389], ["O", 0.7061, 0.8197, 0.0065], ["O", 0.0496, 0.8424, 0.235], ["Si", 0.0646, 0.0576, 0.7179], ["O", 0.2257, 0.7812, 0.9088], ["O", 0.4192, 0.8873, 0.8671], ["N", 0.8022, 0.5602, 0.3571], ["N", 0.2723, 0.9283, 0.1432], ["Si", 0.3164, 0.063, 0.129], ["Si", 0.5022, 0.0569, 0.5853], ["Si", 0.3305, 0.7949, 0.8259], ["Si", 0.9269, 0.656, 0.7956], ["O", 0.6501, 0.101, 0.0638], ["Si", 0.8484, 0.1066, 0.621], ["N", 0.4174, 0.4417, 0.9097], ["O", 0.0186, 0.5316, 0.4166], ["N", 0.435, 0.765, 0.4976], ["O", 0.8264, 0.9581, 0.1167], ["N", 0.6234, 0.3053, 0.8067], ["O", 0.4035, 0.6669, 0.8361], ["O", 0.7931, 0.2045, 0.7004], ["O", 0.3762, 0.1132, 0.5824], ["O", 0.9969, 0.0721, 0.0426], ["Si", 0.2565, 0.0568, 0.5471], ["O", 0.6785, 0.6998, 0.1828], ["Si", 0.5065, 0.6435, 0.4747], ["Si", 0.8925, 0.9022, 0.7563], ["Si", 0.0178, 0.7339, 0.1479], ["O", 0.8156, 0.9821, 0.6726], ["N", 0.2913, 0.9187, 0.4973], ["O", 0.8474, 0.3693, 0.8319], ["O", 0.0222, 0.9255, 0.722], ["Be", 0.1022, 0.0974, 0.9719], ["O", 0.2955, 0.8035, 0.6972], ["O", 0.9528, 0.5474, 0.7109], ["N", 0.1352, 0.6708, 0.0868], ["N", 0.4162, 0.531, 0.4818], ["O", 0.2192, 0.5617, 0.8926], ["O", 0.9282, 0.7745, 0.0532], ["Si", 0.2936, 0.5335, 0.5604], ["O", 0.6257, 0.436, 0.9906], ["N", 0.2118, 0.4309, 0.502], ["N", 0.5944, 0.1566, 0.6056], ["Si", 0.5604, 0.4234, 0.8736], ["Si", 0.5696, 0.0771, 0.1761], ["O", 0.8179, 0.589, 0.8519], ["O", 0.6168, 0.9984, 0.8612], ["Be", 0.1488, 0.9385, 0.2076], ["O", 0.601, 0.6186, 0.5739], ["O", 0.133, 0.0551, 0.253], ["N", 0.8705, 0.9401, 0.8958], ["O", 0.3196, 0.5113, 0.6971], ["O", 0.5822, 0.3801, 0.3891], ["Si", 0.1409, 0.4816, 0.3837], ["Be", 0.6809, 0.0663, 0.9411], ["O", 0.6341, 0.9659, 0.2302], ["Si", 0.4734, 0.3969, 0.4653], ["O", 0.329, 0.5434, 0.1024], ["Be", 0.6308, 0.2715, 0.3427], ["Si", 0.8385, 0.4845, 0.7604], ["Si", 0.7708, 0.9718, 0.2396], ["N", 0.3787, 0.31, 0.3913], ["N", 0.6857, 0.475, 0.2126], ["N", 0.5355, 0.3906, 0.6063], ["Si", 0.3043, 0.7855, 0.5613], ["Si", 0.9327, 0.6226, 0.3615], ["O", 0.2606, 0.3491, 0.0424], ["N", 0.0432, 0.1123, 0.8476], ["Si", 0.9252, 0.0762, 0.9268], ["N", 0.5507, 0.1851, 0.2695], ["N", 0.1923, 0.1549, 0.4556], ["O", 0.9615, 0.6414, 0.2279], ["O", 0.2222, 0.1251, 0.0317], ["O", 0.2395, 0.6618, 0.547], ["Be", 0.7417, 0.1932, 0.0544], ["Si", 0.3748, 0.4237, 0.0527], ["O", 0.5904, 0.7809, 0.7893], ["O", 0.5171, 0.9894, 0.4665], ["O", 0.7694, 0.2995, 0.3534], ["Si", 0.3801, 0.8413, 0.1838], ["O", 0.3215, 0.7236, 0.2189], ["O", 0.5756, 0.6403, 0.3574], ["Si", 0.6815, 0.6021, 0.2801], ["Si", 0.028, 0.3012, 0.2583], ["Si", 0.3368, 0.5338, 0.8297], ["O", 0.196, 0.5684, 0.2915], ["N", 0.3136, 0.1929, 0.2015], ["O", 0.1901, 0.0512, 0.667], ["O", 0.9572, 0.7437, 0.4211], ["O", 0.791, 0.1016, 0.2747], ["N", 0.9821, 0.1978, 0.3461]]}, "structure_after_r2scan": {"lattice_angstrom": [[11.809, 0.29, -0.052], [0.29, 11.83, -0.01], [-0.052, -0.01, 11.843]], "sites_fractional": [["O", 0.971, 0.133, 0.6389], ["Si", 0.245, 0.6223, 0.1776], ["O", 0.7167, 0.2897, 0.1256], ["Si", 0.6116, 0.7516, 0.0735], ["O", 0.0799, 0.2698, 0.1328], ["O", 0.8085, 0.1374, 0.4895], ["O", 0.8749, 0.7703, 0.7329], ["O", 0.4952, 0.9479, 0.6779], ["Si", 0.6227, 0.4993, 0.649], ["Si", 0.5529, 0.6612, 0.847], ["O", 0.7583, 0.4685, 0.6629], ["O", 0.489, 0.8093, 0.1042], ["N", 0.5787, 0.5339, 0.7848], ["N", 0.4732, 0.3613, 0.1425], ["Si", 0.5346, 0.908, 0.8004], ["O", 0.4329, 0.8837, 0.3024], ["Si", 0.8007, 0.4302, 0.2866], ["N", 0.7962, 0.1579, 0.9249], ["Si", 0.8483, 0.1815, 0.3686], ["Si", 0.6135, 0.2595, 0.6676], ["Si", 0.6186, 0.3888, 0.1204], ["Si", 0.0834, 0.0897, 0.3765], ["Si", 0.1487, 0.6771, 0.9438], ["Si", 0.831, 0.8699, 0.0136], ["Si", 0.43, 0.2635, 0.2566], ["Si", 0.2374, 0.2945, 0.4271], ["O", 0.5782, 0.6566, 0.9799], ["Si", 0.9698, 0.8725, 0.3651], ["Si", 0.4237, 0.8906, 0.4363], ["Si", 0.2133, 0.2473, 0.1098], ["O", 0.8391, 0.8858, 0.3135], ["N", 0.1452, 0.352, 0.3237], ["O", 0.0293, 0.6886, 0.8777], ["N", 0.0207, 0.9792, 0.4319], ["Si", 0.7687, 0.2631, 0.829], ["O", 0.4506, 0.0434, 0.1076], ["O", 0.9255, 0.3972, 0.2364], ["O", 0.7047, 0.8219, 0.0064], ["O", 0.0532, 0.8429, 0.2377], ["Si", 0.0602, 0.0586, 0.72], ["O", 0.2221, 0.7858, 0.9108], ["O", 0.4153, 0.8863, 0.8693], ["N", 0.8012, 0.5647, 0.3545], ["N", 0.2732, 0.9276, 0.1438], ["Si", 0.3154, 0.0613, 0.1317], ["Si", 0.4999, 0.0522, 0.5879], ["Si", 0.3273, 0.7964, 0.8286], ["Si", 0.9268, 0.6581, 0.7956], ["O", 0.642, 0.1061, 0.0552], ["Si", 0.8384, 0.1127, 0.6195], ["N", 0.4161, 0.4405, 0.9092], ["O", 0.0177, 0.5339, 0.4178], ["N", 0.4339, 0.7603, 0.5022], ["O", 0.8235, 0.967, 0.1089], ["N", 0.6247, 0.3021, 0.8105], ["O", 0.4025, 0.6662, 0.8388], ["O", 0.7744, 0.2217, 0.6924], ["O", 0.3734, 0.1148, 0.5868], ["O", 0.9987, 0.0687, 0.0474], ["Si", 0.2557, 0.0592, 0.5511], ["O", 0.6791, 0.7037, 0.1837], ["Si", 0.5067, 0.6367, 0.4758], ["Si", 0.892, 0.9039, 0.7539], ["Si", 0.0174, 0.7359, 0.1516], ["O", 0.8111, 0.991, 0.6751], ["N", 0.2903, 0.9201, 0.5007], ["O", 0.8529, 0.3676, 0.8382], ["O", 0.0202, 0.9272, 0.7176], ["Be", 0.1024, 0.0964, 0.9767], ["O", 0.2907, 0.8036, 0.6997], ["O", 0.9598, 0.5436, 0.7193], ["N", 0.1351, 0.6738, 0.0879], ["N", 0.4198, 0.5252, 0.4863], ["O", 0.2177, 0.567, 0.8906], ["O", 0.9253, 0.7761, 0.0575], ["Si", 0.2948, 0.5339, 0.56], ["O", 0.6244, 0.4338, 0.9912], ["N", 0.2145, 0.4332, 0.5013], ["N", 0.5981, 0.1397, 0.6104], ["Si", 0.5589, 0.4201, 0.8736], ["Si", 0.5675, 0.0772, 0.1692], ["O", 0.8187, 0.5943, 0.8521], ["O", 0.6133, 0.993, 0.8602], ["Be", 0.1509, 0.9379, 0.209], ["O", 0.6063, 0.6096, 0.5706], ["O", 0.1381, 0.0545, 0.2564], ["N", 0.8724, 0.9378, 0.8948], ["O", 0.3209, 0.5122, 0.697], ["O", 0.5777, 0.3766, 0.376], ["Si", 0.1412, 0.4831, 0.3828], ["Be", 0.6752, 0.0684, 0.9335], ["O", 0.6376, 0.9665, 0.2233], ["Si", 0.4797, 0.3895, 0.4662], ["O", 0.3282, 0.543, 0.101], ["Be", 0.6345, 0.2697, 0.3306], ["Si", 0.8455, 0.4847, 0.7668], ["Si", 0.7731, 0.9764, 0.2346], ["N", 0.3809, 0.3059, 0.3941], ["N", 0.6833, 0.4777, 0.2107], ["N", 0.5592, 0.3785, 0.5994], ["Si", 0.3028, 0.7859, 0.5638], ["Si", 0.9298, 0.6273, 0.3625], ["O", 0.2596, 0.3507, 0.0399], ["N", 0.0421, 0.1064, 0.8524], ["Si", 0.9266, 0.0709, 0.9307], ["N", 0.5524, 0.1815, 0.2663], ["N", 0.1917, 0.1568, 0.4573], ["O", 0.9616, 0.6455, 0.2304], ["O", 0.2222, 0.1256, 0.0322], ["O", 0.2393, 0.6646, 0.5461], ["Be", 0.7375, 0.1905, 0.0533], ["Si", 0.3736, 0.4217, 0.0507], ["O", 0.5878, 0.7756, 0.7881], ["O", 0.5135, 0.9831, 0.4689], ["O", 0.7719, 0.3041, 0.3499], ["Si", 0.3803, 0.8364, 0.1865], ["O", 0.3227, 0.7205, 0.2215], ["O", 0.5691, 0.6403, 0.355], ["Si", 0.6774, 0.6051, 0.2786], ["Si", 0.0298, 0.3034, 0.2573], ["Si", 0.336, 0.5356, 0.8292], ["O", 0.1955, 0.5687, 0.2914], ["N", 0.3144, 0.1938, 0.2012], ["O", 0.1849, 0.0548, 0.6678], ["O", 0.9572, 0.7472, 0.4231], ["O", 0.7929, 0.1041, 0.2734], ["N", 0.9841, 0.2009, 0.3437]]}, "run_times": ["r²SCAN and HSE06 on the channel's crystal in our DFT code (4 atoms): 11 s on 16 vCPUs (Intel Xeon).", "melt, quench and vibrations of the glass with PET-MAD, 6 runs (127 atoms): 2,268 to 2,309 s each on 4 vCPUs (AMD EPYC).", "r²SCAN relaxation of the glass in our DFT code, 6 runs (127 atoms): 237 to 465 s each on 16 vCPUs (Intel Xeon).", "levels of the glass in our DFT code, once with HSE06 and twice with dielectric-dependent PBE0, 6 runs (127 atoms): 302 to 449 s each on 16 vCPUs (Intel Xeon).", "melt and quench of the insulator on the channel with PET-MAD, 10 runs (306 atoms): 873 to 1,960 s each on 16 vCPUs (AMD EPYC, Intel Xeon).", "r²SCAN relaxation of the stack in our DFT code, 10 runs (396 atoms): 443 to 1,094 s each on 16 vCPUs (Intel Xeon)."]}